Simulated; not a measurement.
{"formula": "TaNi9Al2", "space_group": "P4/mmm", "property": "Bader charges", "method": {"name": "r²SCAN, with Bader's analysis of the density", "program": "our DFT code", "known_error": "In our tests on over 100 crystals, our DFT code's and VASP's mean charges of an element differed by 0.01 e in the median, and by about 0.3 e at most, in perchlorates, where our DFT code's match a calculation with all the electrons."}, "notes": ["Sites are numbered by element in the order of the structure's list, and are given only where an element's atoms differ by 0.05 e or more.", "A Bader charge is not an oxidation state: in a salt it's usually smaller, and in an alloy it also counts how the atoms share the space.", "Our own script averages the atoms' charges, and gives any maximum of the density on a bond between two like atoms of a non-metal or metalloid to those atoms.", "Electrons between the atoms, as in an electride, count as an atom's unless the density has a maximum there.", "The values leave out spin–orbit coupling."], "caution": "The crystal's structure or ground state is in some doubt; see the notes after the results.", "values": {"mean_charges_e": {"Ta": 1.36, "Ni": -0.6, "Al": 2.0}, "charges_of_unlike_sites_e": {"Ni1": -0.45, "Ni2": -0.74, "Ni3": -0.63, "Ni4": -0.54}, "mean_basin_volumes_Å3": {"Ta": 12.1, "Ni": 12.5, "Al": 5.2}}, "structure": {"cell": {"a": 3.579, "c": 10.576}, "sites": [["Ta", "1a", 0, 0, 0], ["Ni", "1c", 0.5, 0.5, 0], ["Ni", "2e", 0, 0.5, 0.5], ["Ni", "2h", 0.5, 0.5, 0.3365], ["Ni", "4i", 0, 0.5, 0.1715], ["Al", "2g", 0, 0, 0.339]], "relaxed_in": "r²SCAN", "starting_structure": "a calculated one from the Materials Project"}, "ground_state": {"method": "r²SCAN", "program": "our DFT code", "energy_above_hull_meV_per_atom": 0, "magnetic_order": "ferromagnetic", "kind_of_order_is_decided_in_this_method": false}, "notes_on_the_results": {"notes": ["The remaining notes are on the crystal's structure and ground state.", "The magnetic order is undecided, since the lowest states are too close to rank with confidence. DFT often gives a metal weak moments that the real one lacks, so this one's may not be real."]}, "run_times": {"this_property": ["Our DFT code, r²SCAN single point with Bader charges (12 atoms, 784 k-points, spin-polarised): 43 s on 16 vCPUs (Intel Xeon)."]}}